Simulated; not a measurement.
{"series": "on α-cristobalite SiO₂(101) with 4.9 single silanols per nm²: first M(C₅H₅)(NMe₂)₃ binds at O–H and loses NMe₂ as HNMe₂; and in this step H₂O replaces the grafted group's NMe₂ with OH, releasing HNMe₂", "what_changes": "the central atom M", "about": "These values are gathered from the members' own records, and the series may have further members that aren't given here. A pair of members is compared in the methods that have both. The methods disagree on it if two put it in opposite orders, each by more than any stated margin, and it's otherwise too close to tell if one is within that margin. Signs are counted likewise. A percentage is null where the mean size is within the margin. Agreement between methods doesn't show that they're right.", "quantities": [{"quantity": "the adsorption energy, in eV", "methods_and_checks": ["Plane-wave PAW DFT on slabs in the DFT code, with no zero-point terms. A learned potential proposed the structures, r²SCAN+rVV10 converged them, and any other method is a single point on those. This sort of step missed our check against measurements. Against 4 measured apparent activation energies, of silanes with silica's OH and of water with Al–CH₃, with zero-point terms added, r²SCAN+rVV10 was off by 0.27 eV on average (31% of their mean size), and too low in 2. On the same structures the error was 0.26 eV (30%) in HSE06-D3(BJ), 0.28 eV (33%) in rev-vdW-DF2, 0.48 eV (56%) in RPBE. Of 5 differences over 0.3 eV between those cases, r²SCAN+rVV10 had the right sign in 3, and was off by 0.45 eV (55%) on average. One reference was measured in supercritical CO₂, and one is our slope through two measured rates. No barrier of a metal precursor, or on a nitride, was checked. As a rough test of energies, one molecule's ligand exchanges in r²SCAN+rVV10 released this share of a whole cycle's measured heat, which includes the film's condensation: 72% for Al₂O₃. RPBE has no dispersion term, so can put a state that dispersion binds, as it does a large adsorbed molecule, far too high. The methods' agreement is therefore also counted without it."], "members": [{"member": "Hf", "r²SCAN+rVV10": -0.79, "HSE06-D3(BJ)": -0.76, "rev-vdW-DF2": -0.72, "RPBE": -0.34, "ωB97M-V": -0.7}, {"member": "Zr", "note": "Its own record lists a doubt.", "r²SCAN+rVV10": -0.72, "HSE06-D3(BJ)": -0.69, "rev-vdW-DF2": -0.66, "RPBE": -0.28, "ωB97M-V": -0.65}], "agreement": {"margin": 0.03, "all methods but RPBE": {"on_each_member's_sign": {"agree": 2, "disagree": 0}, "on_each_pair's_order": {"agree": 1, "disagree": 0}}, "all methods": {"on_each_member's_sign": {"agree": 2, "disagree": 0}, "on_each_pair's_order": {"agree": 1, "disagree": 0}}, "HSE06-D3(BJ) against r²SCAN+rVV10": {"on_each_member's_sign": {"agree": 2, "disagree": 0}, "on_each_pair's_order": {"agree": 1, "disagree": 0}, "mean_difference": 0.03, "mean_absolute_difference_as_percent_of_the_mean_size": 4.0, "mean_absolute_difference_in_changes_between_members_as_percent_of_their_mean_size": 0.0}, "rev-vdW-DF2 against r²SCAN+rVV10": {"on_each_member's_sign": {"agree": 2, "disagree": 0}, "on_each_pair's_order": {"agree": 1, "disagree": 0}, "mean_difference": 0.065, "mean_absolute_difference_as_percent_of_the_mean_size": 8.6, "mean_absolute_difference_in_changes_between_members_as_percent_of_their_mean_size": 14.3}, "ωB97M-V against r²SCAN+rVV10": {"on_each_member's_sign": {"agree": 2, "disagree": 0}, "on_each_pair's_order": {"agree": 1, "disagree": 0}, "mean_difference": 0.08, "mean_absolute_difference_as_percent_of_the_mean_size": 10.6, "mean_absolute_difference_in_changes_between_members_as_percent_of_their_mean_size": 28.6}, "RPBE against r²SCAN+rVV10": {"on_each_member's_sign": {"agree": 2, "disagree": 0}, "on_each_pair's_order": {"agree": 1, "disagree": 0}, "mean_difference": 0.445, "mean_absolute_difference_as_percent_of_the_mean_size": 58.9, "mean_absolute_difference_in_changes_between_members_as_percent_of_their_mean_size": 14.3}}}, {"quantity": "the reaction energy, in eV", "methods_and_checks": ["Plane-wave PAW DFT on slabs in the DFT code, with no zero-point terms. A learned potential proposed the structures, r²SCAN+rVV10 converged them, and any other method is a single point on those. This sort of step missed our check against measurements. Against 4 measured apparent activation energies, of silanes with silica's OH and of water with Al–CH₃, with zero-point terms added, r²SCAN+rVV10 was off by 0.27 eV on average (31% of their mean size), and too low in 2. On the same structures the error was 0.26 eV (30%) in HSE06-D3(BJ), 0.28 eV (33%) in rev-vdW-DF2, 0.48 eV (56%) in RPBE. Of 5 differences over 0.3 eV between those cases, r²SCAN+rVV10 had the right sign in 3, and was off by 0.45 eV (55%) on average. One reference was measured in supercritical CO₂, and one is our slope through two measured rates. No barrier of a metal precursor, or on a nitride, was checked. As a rough test of energies, one molecule's ligand exchanges in r²SCAN+rVV10 released this share of a whole cycle's measured heat, which includes the film's condensation: 72% for Al₂O₃. RPBE has no dispersion term, so can put a state that dispersion binds, as it does a large adsorbed molecule, far too high. The methods' agreement is therefore also counted without it."], "members": [{"member": "Hf", "r²SCAN+rVV10": -0.64, "HSE06-D3(BJ)": -0.65, "rev-vdW-DF2": -0.61, "RPBE": -0.98, "ωB97M-V": -0.66}, {"member": "Zr", "note": "Its own record lists a doubt.", "r²SCAN+rVV10": -0.61, "HSE06-D3(BJ)": -0.62, "rev-vdW-DF2": -0.58, "RPBE": -0.93, "ωB97M-V": -0.65}], "agreement": {"margin": 0.03, "all methods but RPBE": {"on_each_member's_sign": {"agree": 2, "disagree": 0}, "on_each_pair's_order": {"agree": 0, "disagree": 0, "too_close_to_tell": 1}}, "all methods": {"on_each_member's_sign": {"agree": 2, "disagree": 0}, "on_each_pair's_order": {"agree": 0, "disagree": 0, "too_close_to_tell": 1}}, "HSE06-D3(BJ) against r²SCAN+rVV10": {"on_each_member's_sign": {"agree": 2, "disagree": 0}, "on_each_pair's_order": {"agree": 0, "disagree": 0, "too_close_to_tell": 1}, "mean_difference": -0.01, "mean_absolute_difference_as_percent_of_the_mean_size": 1.6, "mean_absolute_difference_in_changes_between_members_as_percent_of_their_mean_size": 0.0}, "rev-vdW-DF2 against r²SCAN+rVV10": {"on_each_member's_sign": {"agree": 2, "disagree": 0}, "on_each_pair's_order": {"agree": 0, "disagree": 0, "too_close_to_tell": 1}, "mean_difference": 0.03, "mean_absolute_difference_as_percent_of_the_mean_size": 4.8, "mean_absolute_difference_in_changes_between_members_as_percent_of_their_mean_size": 0.0}, "ωB97M-V against r²SCAN+rVV10": {"on_each_member's_sign": {"agree": 2, "disagree": 0}, "on_each_pair's_order": {"agree": 0, "disagree": 0, "too_close_to_tell": 1}, "mean_difference": -0.03, "mean_absolute_difference_as_percent_of_the_mean_size": 4.8, "mean_absolute_difference_in_changes_between_members_as_percent_of_their_mean_size": 66.7}, "RPBE against r²SCAN+rVV10": {"on_each_member's_sign": {"agree": 2, "disagree": 0}, "on_each_pair's_order": {"agree": 0, "disagree": 0, "too_close_to_tell": 1}, "mean_difference": -0.33, "mean_absolute_difference_as_percent_of_the_mean_size": 52.8, "mean_absolute_difference_in_changes_between_members_as_percent_of_their_mean_size": 66.7}}}]}